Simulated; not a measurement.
{"formula": "TiFe2Ir", "space_group": "F-43m", "property": "magnetocrystalline anisotropy and orbital moments", "method": {"name": "r²SCAN with spin–orbit coupling, by second variation with a local stand-in for r²SCAN's exchange–correlation kernel in the spins' response", "program": "dft", "known_error": "We haven't tested its orbital moments against measurements."}, "notes": ["Orbital moments are means over a site's atoms, within atomic spheres, in second variation, and positive where parallel to the atom's spin.", "The finest k-mesh has 729 points, with 43 empty bands and a smearing of 0.1 eV.", "An element's sites are numbered as they come in the structure.", "The remaining notes are on the crystal's structure and ground state.", "r²SCAN puts the magnetic metals Cr, Fe and Co too low in energy beside many of their compounds, so one that has been made can seem unstable, most of all where that element is among its competing phases.", "r²SCAN can give a metal moments that are too large, or that the real one lacks, and can choose the wrong order."], "structure": {"cell": {"a": 5.983}, "sites": [["Ti", "4a", 0, 0, 0], ["Fe", "4b", 0.5, 0.5, 0.5], ["Fe", "4c", 0.25, 0.25, 0.25], ["Ir", "4d", 0.75, 0.75, 0.75]], "relaxed_in": "r²SCAN", "starting_structure": "a calculated one from the Open Quantum Materials Database"}, "values": {"anisotropy_constant_MJ_per_m3": null, "spin_magnetisation_T": 1.1, "orbital_moments_μB": {"spins along a": {"Ti": -0.032, "Fe1": 0.08, "Fe2": 0.047, "Ir": 0.067}}}, "ground_state": {"method": "r²SCAN", "program": "dft", "energy_above_hull_meV_per_atom": 51, "magnetic_order": "ferromagnetic"}, "notes_on_the_results": {"notes": ["Spin–orbit coupling is added to the collinear state by second variation. In r²SCAN the spin moments within atomic spheres are Ti −0.48, Fe1 3.14, Fe2 2.33, Ir 0.51 μB.", "The crystal and its order are cubic, so to second order in the coupling no direction is favoured. The fourth-order constant that is left isn't calculated. In a metal it is usually some hundredths of a MJ/m³, but can be much more where an atom has a large orbital moment."]}, "run_times": {"this_property": ["r²SCAN single point with force-theorem magnetic anisotropy (4 atoms, 9×9×9 k-mesh, spin-polarised): 30 s on 4 vCPUs (AMD EPYC)."]}}